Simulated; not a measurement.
{"formula": "Sr6YGa(BO3)6", "space_group": "R-3", "property": "phonon spectrum", "method": {"name": "harmonic phonons by finite displacements in r²SCAN", "program": "The DFT code for the forces and phonopy 4.13 for the interpolation, with our own scripts for the force constants and sums", "known_error": "In our tests of r²SCAN on insulators without moments, the highest optical frequency at Γ, without any longitudinal shift, was typically 1.3% from the measured one (91 crystals) and the entropy at 298 K 1.2% (62), with nine in ten within about 6 and 4%, but one soft polar mode was 30% too low."}, "notes": ["The force constants are from frozen waves at 4 distinct wavevectors, on a superlattice that is at least 15 Å across.", "The LO–TO splitting is from Born charges and ε∞ found by perturbation theory with r²SCAN.", "The optical frequencies at Γ are without the shift of the longitudinal modes.", "The sums over the modes are given whether or not the crystal survives to each temperature, and leave out anharmonicity and thermal expansion.", "An instability between the calculated wavevectors could be missed, as could a weak one to a uniform strain.", "The Debye temperature is that of a Debye spectrum with the same mean frequency, and can lie far from the usual one, which rests on the sound waves.", "The dispersion's lines are in the reciprocal axes of the conventional cell, and run from Γ up to the wave that doubles the primitive cell. A point with * is interpolated, which is least sure for the lowest branches, and can make a real mode imaginary. At ζ = 0 the longitudinal modes have their shift for that direction. Only the lowest and the highest modes are listed, and … stands for the rest.", "Wavevectors q are in the reciprocal axes of the conventional cell. After ≡ comes the shortest equivalent one.", "The remaining notes are on the crystal's structure and ground state.", "The gap in r²SCAN is typically 20 to 30% too narrow, by our tests."], "structure": {"cell": {"a": 12.189, "c": 9.134}, "sites": [["Sr", "18f", 0.0422, 0.4715, 0.305], ["Y", "3a", 0, 0, 0], ["Ga", "3b", 0, 0, 0.5], ["B", "18f", 0.057, 0.1919, 0.2419], ["O", "18f", 0.0071, 0.2629, 0.1913], ["O", "18f", 0.0323, 0.8714, 0.1511], ["O", "18f", 0.0433, 0.1563, 0.388]], "relaxed_in": "r²SCAN", "starting_structure": "a calculated one from the Materials Cloud three-dimensional crystals database, as copied in the data set Massive Atomic Diversity"}, "values": {"has_imaginary_modes": false, "highest_frequency_cm-1": 1361, "optical_frequencies_at_gamma_cm-1": [96, 101, 102, 102, 104, 104, 112, 120, 120, 122, 136, 136, 149, 153, 153, 155, 156, 170, 172, 172, 184, 184, 197, 197, 199, 199, 208, 214, 215, 215, 222, 222, 232, 232, 232, 239, 243, 243, 256, 256, 268, 280, 287, 299, 299, 304, 304, 334, 334, 336, 338, 340, 340, 347, 347, 372, 432, 584, 584, 585, 585, 588, 591, 598, 604, 604, 611, 617, 617, 746, 746, 752, 762, 762, 769, 925, 930, 930, 937, 937, 945, 1198, 1198, 1208, 1234, 1234, 1292, 1293, 1293, 1295, 1295, 1310, 1321], "highest_longitudinal_frequency_at_gamma_cm-1": 1349, "frequencies_at_zone_boundary_cm-1": {"q = (1/2, 0, 1/2)": [67, 74, 74, 84, 94, 95, 98, 109, 112, 118, 120, 122, 124, 132, 132, 145, 146, 147, 148, 155, 163, 170, 172, 178, 182, 188, 193, 200, 200, 208, 210, 215, 218, 220, 226, 232, 236, 239, 246, 247, 250, 252, 265, 268, 284, 300, 305, 310, 316, 317, 329, 331, 335, 343, 344, 347, 352, 356, 390, 432, 579, 581, 584, 586, 590, 596, 598, 600, 609, 615, 617, 619, 746, 750, 758, 763, 766, 767, 926, 928, 930, 938, 940, 944, 1202, 1212, 1226, 1229, 1264, 1266, 1277, 1292, 1300, 1316, 1327, 1354], "q = (0, 1/2, 1) ≡ (1/2, 1/2, 0)": [72, 77, 82, 86, 89, 93, 98, 104, 112, 113, 115, 122, 124, 133, 140, 143, 144, 144, 146, 160, 164, 170, 172, 180, 180, 183, 185, 194, 201, 206, 212, 218, 220, 227, 230, 236, 240, 241, 245, 248, 254, 256, 263, 272, 287, 291, 301, 302, 312, 316, 323, 326, 332, 338, 348, 356, 360, 362, 385, 432, 580, 583, 586, 587, 594, 596, 598, 605, 605, 609, 617, 619, 746, 749, 757, 764, 767, 772, 927, 927, 930, 937, 940, 944, 1201, 1204, 1208, 1229, 1234, 1274, 1286, 1292, 1301, 1323, 1329, 1355], "q = (0, 0, 3/2) ≡ (0, 1, 1/2)": [75, 75, 83, 83, 84, 96, 107, 107, 107, 108, 108, 122, 128, 128, 136, 136, 147, 149, 157, 157, 165, 168, 168, 178, 186, 190, 190, 193, 193, 208, 210, 215, 215, 224, 224, 236, 236, 242, 242, 245, 258, 262, 274, 274, 282, 291, 291, 313, 313, 321, 321, 325, 328, 352, 352, 355, 361, 363, 363, 438, 582, 582, 588, 588, 596, 598, 598, 598, 606, 611, 611, 622, 747, 747, 754, 769, 769, 769, 926, 926, 927, 942, 942, 942, 1207, 1207, 1226, 1226, 1238, 1246, 1287, 1287, 1307, 1329, 1329, 1352]}, "dispersion_cm-1": {"(ζ, 0, 0)": {"ζ = 0": [0, 0, 0, 96, 101, 102, 104, 104, 105, 112, 120, 122, 122, 136, 136, 149, 153, 155, 156, "…", 1293, 1293, 1295, 1310, 1321, 1349], "ζ = 3/4*": [68, 76, 87, 90, 93, 98, 100, 103, 107, 110, 111, 119, 125, 132, 135, "…", 1287, 1306, 1320, 1329, 1356], "ζ = 3/2": [72, 77, 82, 86, 89, 93, 98, 104, 112, 113, 115, 122, 124, 133, 140, "…", 1292, 1301, 1323, 1329, 1355]}, "(ζ, ζ, 0)": {"ζ = 0": [0, 0, 0, 96, 101, 102, 104, 104, 105, 112, 120, 122, 122, 136, 136, 149, 153, 155, 156, "…", 1293, 1293, 1295, 1310, 1321, 1349], "ζ = 1/3*": [54, 57, 86, 93, 95, 97, 100, 102, 108, 113, 116, 121, 122, 127, 132, "…", 1292, 1299, 1318, 1333, 1351], "ζ = 1/2": [72, 77, 82, 86, 89, 93, 98, 104, 112, 113, 115, 122, 124, 133, 140, "…", 1292, 1301, 1323, 1329, 1355]}, "(0, 0, ζ)": {"ζ = 0": [0, 0, 0, 96, 102, 102, 102, 104, 104, 112, 120, 120, 132, 136, 136, 149, 153, 153, 155, 156, 172, 172, 174, "…", 1293, 1293, 1295, 1295, 1296, 1321, 1345], "ζ = 3/4*": [78, 78, 90, 90, 91, 95, 95, 96, 98, 115, 115, 119, 132, 132, 141, 146, 146, 147, 159, 163, 163, 163, "…", 1281, 1281, 1289, 1307, 1319, 1319, 1361], "ζ = 3/2": [75, 75, 83, 83, 84, 97, 107, 107, 107, 108, 108, 122, 128, 128, 136, 136, 147, 149, 157, 157, 165, 168, 168, "…", 1246, 1287, 1287, 1307, 1329, 1329, 1352]}}, "density_of_states": {"bin_width_cm-1": 100, "percent_of_modes": [7, 22, 19, 13, 1, 7, 5, 6, 0, 6, 0, 0, 9, 4]}, "mean_frequency_cm-1": 473, "mean_frequency_by_element_cm-1": {"Sr": 137, "Y": 187, "Ga": 231, "B": 901, "O": 472}, "debye_temperature_of_the_mean_frequency_K": 908, "widest_gap_cm-1": 252, "branch_groups": [{"branches": 59, "range_cm-1": [0, 412], "kinetic_energy_percent": {"O": 54, "Sr": 30}}, {"branches": 1, "range_cm-1": [431, 438], "kinetic_energy_percent": {"O": 87, "B": 11}}, {"branches": 12, "range_cm-1": [579, 624], "kinetic_energy_percent": {"O": 90}}, {"branches": 6, "range_cm-1": [746, 772], "kinetic_energy_percent": {"B": 77, "O": 23}}, {"branches": 3, "range_cm-1": [925, 930], "kinetic_energy_percent": {"O": 99}}, {"branches": 3, "range_cm-1": [937, 946], "kinetic_energy_percent": {"O": 99}}, {"branches": 11, "range_cm-1": [1198, 1333], "kinetic_energy_percent": {"B": 74, "O": 26}}, {"branches": 1, "range_cm-1": [1345, 1361], "kinetic_energy_percent": {"B": 70, "O": 30}}], "zero_point_energy_meV_per_atom": 88.0, "vibrational_free_energy_meV_per_atom": {"50 K": 88, "100 K": 86, "200 K": 77, "298 K": 61, "600 K": -19, "1000 K": -178}, "vibrational_entropy_J_per_K_mol_atoms": {"50 K": 1.2, "100 K": 4.9, "200 K": 12.4, "298 K": 18.5, "600 K": 32.1, "1000 K": 43.7}, "isochoric_heat_capacity_J_per_K_mol_atoms": {"50 K": 2.9, "100 K": 8.0, "200 K": 13.7, "298 K": 16.9, "600 K": 21.6, "1000 K": 23.5}, "isochoric_specific_heat_at_298_K_J_per_g_K": 0.522, "mean_on_site_force_constant_N_per_m": {"Sr": 117, "Y": 242, "Ga": 268, "B": 620, "O": 304}, "rms_displacement_along_one_axis_at_298_K_Å": {"Sr": 0.084, "Y": 0.072, "Ga": 0.068, "B": 0.076, "O": 0.091}, "rms_displacement_along_one_axis_at_0_K_Å": {"Sr": 0.04, "Y": 0.036, "Ga": 0.037, "B": 0.052, "O": 0.059}, "rms_displacement_by_axis_at_298_K_Å": {"Sr": {"c": 0.082, "perpendicular to c": 0.084}, "Y": {"c": 0.067, "perpendicular to c": 0.075}, "Ga": {"c": 0.066, "perpendicular to c": 0.07}, "B": {"c": 0.073, "perpendicular to c": 0.078}, "O": {"c": 0.084, "perpendicular to c": 0.094}}}, "ground_state": {"method": "r²SCAN", "program": "dft", "energy_above_hull_meV_per_atom": 0, "magnetic_order": "none"}, "notes_on_the_results": {"notes": ["The zone's boundary is listed only where a wave doubles the cell. The softest mode there has 67% of its kinetic energy on Sr and 20% on O. Sr moves furthest."]}, "run_times": {"this_property": ["r²SCAN single point (32 atoms, 32 k-points): 21 s on 4 vCPUs (AMD EPYC).", "r²SCAN single point, 149 runs: from 10 s (32 atoms, 32 k-points) to 48 s (64 atoms, 16 k-points) on 16 vCPUs (AMD EPYC), summing to 57 min.", "r²SCAN DFPT permittivity and Born charges with their ground state (32 atoms, 3×3×3 k-mesh, further k-points of its own for the field's response): 17 s on 16 vCPUs (AMD EPYC).", "phonopy, phonon spectrum and thermal properties from given force constants (32 atoms): 17 s on 4 vCPUs (Intel Xeon).", "phonopy, phonon density of states from given force constants (32 atoms): 3 s on 4 vCPUs (Intel Xeon).", "phonopy, phonon dispersion from given force constants (32 atoms): 2 s on 4 vCPUs (Intel Xeon).", "Together these used 15 vCPU-hours."]}}